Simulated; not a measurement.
{"formula": "Sr2Ge2Bi", "space_group": "P4/mbm", "property": "optical response and colour of a metal", "method": {"name": "r²SCAN+rVV10", "program": "dft", "known_error": "In our tests on 21 metals, its reflectance near 633 nm missed the measured one by 4 percentage points in the median, but by 19 to 28 in copper, TiN and AuAl₂, and in an earlier test by 38 in VN."}, "notes": ["The spectrum is that of independent particles, without local fields or spin–orbit coupling. The free electrons' damping isn't calculated, but taken as 0.1 eV. The transitions between bands are smeared by 0.1 eV, and their lifetimes, which would smooth peaks and dips, are left out.", "A reflectance is a flat surface's at normal incidence, and the colour is that of its mirror reflection in daylight. They and ε are means over polarisations. The film is free-standing and has that mean ε, and the sunlight is AM1.5G. The sphere is far smaller than the wavelength, and a value for a range is a mean over photon energy.", "The lowest plasmon is taken as the first energy at which ε₁ rises through zero with an ε₂ under 2, or under 5 if that zero is sharp. The strongest peak of energy loss can lie far higher. Over 8 eV ε₁ often grazes zero, so the plasmon can be many eV wide, and another zero could have counted. Its energy hasn't been tested against measurement."], "structure": {"cell": {"a": 7.842, "c": 4.623}, "sites": [["Sr", "4g", 0.18, 0.68, 0], ["Ge", "4h", 0.3875, 0.8875, 0.5], ["Bi", "2b", 0, 0, 0.5]], "relaxed_in": "r²SCAN+rVV10", "starting_structure": "a calculated one from the Alexandria database"}, "values": {"unscreened_plasma_energy_of_free_electrons_eV": 3.49, "least_unscreened_plasma_energy_over_polarisations_eV": 3.29, "polarisation_of_plasmon_and_onset": "along c", "lowest_plasmon_eV": 13.13, "interband_onset_eV": null, "reflectance_percent": {"450 nm": 51, "550 nm": 55, "633 nm": 51, "650 nm": 50}, "permittivity_at_633_nm": {"ε1": -1.2, "ε2": 21}, "interband_ε2": {"0.5 eV": 21, "0.75 eV": 15, "1 eV": 18, "1.25 eV": 24, "1.5 eV": 27, "2 eV": 21, "3 eV": 8.6, "5 eV": 4.8}, "plasmonic_quality_−ε1/ε2_at_633_nm": 0.06, "colour_CIELAB": {"L*": 79, "a*": -4, "b*": 2, "C*": 5}, "sunlight_absorbed_by_an_opaque_piece_percent": 47, "daylight_through_a_10_nm_film_percent": 22, "width_of_hyperbolic_range_eV": 0.14, "absorption_of_a_small_sphere_in_water_um2_per_um3": {"400 to 700 nm": 14, "700 to 1350 nm": 7.8}, "mean_interband_ε2_from_800_to_2500_nm": 20}, "ground_state": {"method": "r²SCAN+rVV10", "program": "dft", "energy_above_hull_meV_per_atom": 62, "magnetic_order": "none"}, "notes_on_the_results": {"notes": ["The free electrons' plasma energy is 3.49 eV (3.3 across c and 3.8 along c). The plasmon is given for light polarised along c, where the crystal conducts best. That polarisation's ε₁ first rises through zero at 1.32 eV, but with an ε₂ of 2.9 that is too damped to count as a plasmon. With such a loss a zero counts only if its width is under a fifth of its energy, and this one's width is 0.32 eV. The lowest zero that is sharp, or has little loss, is the plasmon at 13.13 eV.", "Up to 8 eV, the mean ε₂ of the transitions between bands has local peaks of 27 at 1.6 eV and 6.5 at 5.8 eV. For light polarised along c, the ε₂ of the transitions between bands is already over 1 at 0.3 eV, the lowest energy that is looked at, so no onset is given. A clear window, in which it stays under 1 just above the plasmon, is looked for only where the plasmon lies under 5 eV.", "At 633 nm, by axis, ε is −5.5 + 30i across c and 7.5 + 4.0i along c. Depending on the polarisation, it reflects 63% across c and 25% along c, a contrast of 38 points.", "Between 0.5 and 5 eV, a small sphere of it in water absorbs with its most prominent peak at 1.17 eV, where its cross-section for each volume is 13 μm² per μm³ and ε is −2.8 + 3.5i for the polarisation that absorbs most. By 5 eV that cross-section has risen further, to 105. The sphere's plasmon needs ε₁ near −3.5 and a small ε₂.", "From 2.54 eV to 2.68 eV the crystal is hyperbolic: ε₁ is negative for one polarisation and positive for another, and in both larger in size than ε₂. The loss matters least at 2.60 eV, where ε is −13 + 12i across c and 4.9 + 3.3i along c. Its lower end is set by the negative ε₁, and just beyond it ε is −15 + 15i across c. Its upper end is set by the negative ε₁, and just beyond it ε is −9.9 + 10i across c."]}, "run_times": {"this_property": ["r²SCAN+rVV10 single point with independent-particle optics (10 atoms, 216 k-points, 162 bands, k·p interpolation between the k-points): 2.4 min on 4 vCPUs (Intel Xeon)."]}}